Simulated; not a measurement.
{"formula": "Sc6SiTe3Se2", "space_group": "C2/m", "property": "band gap", "method": {"name": "HSE06, without phonons or spin–orbit coupling", "program": "dft", "known_error": "In our tests HSE06 closed several narrow gaps, of up to 0.3 eV, and an optical one of 0.75 eV. A zero can also be false where the real crystal has a lower symmetry."}, "notes": ["The calculation keeps the crystal's symmetry, so it could miss a gap that needs orbitals or charges to order, or atoms to pair."], "values": {"band_gap_eV": 0.0, "band_gap_with_spin_orbit_eV": null}, "structure": {"cell": {"a": 6.917, "b": 11.975, "c": 7.041, "beta": 109.12}, "sites": [["Sc", "4i", 0.2438, 0, 0.7841], ["Sc", "8j", 0.2299, 0.1586, 0.2141], ["Si", "2a", 0, 0, 0], ["Te", "2d", 0, 0.5, 0.5], ["Te", "4h", 0, 0.1706, 0.5], ["Se", "4g", 0, 0.3341, 0]], "relaxed_in": "r²SCAN", "starting_structure": "a calculated one from the Alexandria database"}, "ground_state": {"method": "r²SCAN", "program": "dft", "energy_above_hull_meV_per_atom": 4, "band_gap_eV": 0.0, "band_gap_with_spin_orbit_eV": 0.0, "magnetic_order": "none"}, "notes_on_the_results": {"notes": ["HSE06 with spin–orbit coupling wasn't run, since so plain a metal would have no gap with it either."]}, "run_times": {"this_property": ["HSE06 single point with band energies (12 atoms, 63 k-points, bands at 13 k-points): 38 s on 16 vCPUs (AMD EPYC)."]}}